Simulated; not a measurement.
{"formula": "Be3AlH9", "space_group": "Cc", "property": "relaxed structure and formation energy", "method": {"name": "r²SCAN", "program": "dft", "known_error": "On compounds other than oxides and halides in our tests, it missed measured formation enthalpies by 0.06 eV per atom and volumes by 1.6% on average. Its competing phases and elements may have used any of our builds. Put on one zero, their energies agreed within 0.13 meV per atom in nine of ten, but about one magnetic run in fifty ended in another state."}, "notes": ["A learned potential took the relaxation's first steps, and DFT finished it. No distortion of lower symmetry was looked for, except any that an order of spins or orbitals brings, so the crystal may be unstable against one.", "The hull is built from a list of measured and predicted phases of these elements, in the same method. Most of those were relaxed by a learned potential and then loosely by DFT, which in a few left the potential's cell as it was.", "The formation energy leaves out zero-point energy, which matters with so much hydrogen.", "A label such as Be1 counts that element's sites, in the structure's order.", "The formation energy is relative to hcp Be, fcc Al and H₂ molecules.", "Our list of phases has no other structure of this formula, so none was compared.", "The gap in r²SCAN is typically 20 to 30% too narrow, by our tests."], "values": {"formation_energy_eV_per_atom": -0.054, "energy_above_hull_meV_per_atom": 30, "cohesive_energy_eV_per_atom": 2.82, "band_gap_eV": 4.64, "gap_is_direct": false, "least_direct_gap_eV": 4.74, "density_g_per_cm3": 0.95, "volume_Å3_per_atom": 8.45, "magnetic_order": "none", "dimensions_of_bonding": 3, "is_polar": true, "nearest_neighbours_Å": {"Be–H": 1.41, "Al–H": 1.69}, "neighbours": {"Be1, Be2 and Be3": "4 H at 1.41 to 1.43 Å [BeH₄ tetrahedron, angles 101 to 118°]", "Al": "6 H (2 at 1.69 and 4 at 1.71 Å) [AlH₆ octahedron, angles 85 to 97°]", "H1, H3, H4, H5, H6 and H7": "1 Be at 1.41 to 1.43 Å and 1 Al at 1.69 to 1.71 Å", "H2, H8 and H9": "2 Be at 1.41 to 1.42 Å (125 to 140° apart)"}, "shortest_distances_of_other_pairs_Å": {"Be–Be": 2.5, "Be–Al": 2.83}, "lowest_mixture_of_other_formulas": [{"formula": "BeH2", "space_group": "Ibam", "share_of_atoms": 0.692, "formation_energy_eV_per_atom": -0.09, "structure_is_from": "the Materials Project"}, {"formula": "AlH3", "space_group": "R-3c", "share_of_atoms": 0.308, "formation_energy_eV_per_atom": -0.068, "structure_is_from": "the Materials Project"}], "energy_above_that_mixture_meV_per_atom": 30}, "structure": {"cell": {"a": 11.577, "b": 5.717, "c": 8.317, "beta": 127}, "sites": [["Be", "4a", 0, 0.063, 0], ["Be", "4a", 0.0967, 0.3827, 0.9058], ["Be", "4a", 0.3837, 0.0873, 0.5691], ["Al", "4a", 0.237, 0.264, 0.732], ["H", "4a", 0.0848, 0.1104, 0.6462], ["H", "4a", 0.0927, 0.1495, 0.9571], ["H", "4a", 0.1219, 0.4643, 0.5572], ["H", "4a", 0.2173, 0.3921, 0.9006], ["H", "4a", 0.2624, 0.1583, 0.5627], ["H", "4a", 0.3355, 0.0339, 0.8881], ["H", "4a", 0.379, 0.4518, 0.8235], ["H", "4a", 0.4591, 0.0811, 0.2225], ["H", "4a", 0.468, 0.2891, 0.606]], "relaxed_in": "r²SCAN", "before_relaxation": {"source": "a calculated one from the Alexandria database", "space_group": "Cc", "cell": {"a": 11.512, "b": 5.684, "c": 8.281, "beta": 127.05}, "sites": [["Be", "4a", 0, 0.0684, 0], ["Be", "4a", 0.0941, 0.3821, 0.9022], ["Be", "4a", 0.3852, 0.085, 0.5696], ["Al", "4a", 0.2358, 0.265, 0.7298], ["H", "4a", 0.0822, 0.1088, 0.6468], ["H", "4a", 0.0974, 0.1471, 0.9609], ["H", "4a", 0.1152, 0.4617, 0.5506], ["H", "4a", 0.2166, 0.3975, 0.9], ["H", "4a", 0.2616, 0.1593, 0.5588], ["H", "4a", 0.3366, 0.0322, 0.8857], ["H", "4a", 0.3768, 0.4614, 0.8202], ["H", "4a", 0.4539, 0.0935, 0.2175], ["H", "4a", 0.4742, 0.2851, 0.6151]]}}, "notes_on_the_results": {"notes": ["Through its 4 H, each Be shares corners with 2 Be (Be–H–Be 125 to 140°) and 2 Al. Through its 6 H, Al shares corners with 6 Be.", "No moments survive from a start with parallel spins.", "The band gap is indirect, from Γ to the zone-boundary point k = (1, 0, 0). The least direct gap lies at the zone-boundary point k = (1, 0, 0). Here k is in the reciprocal axes of the conventional cell."]}, "run_times": {"relaxation_and_ground_state": ["The learned potential PET-MAD, first guess at the structure, which DFT may not use (26 atoms): 17 s on 4 vCPUs (AMD EPYC).", "r²SCAN single point (26 atoms, 45 k-points, spin-polarised): 19 s on 4 vCPUs (Intel Xeon).", "r²SCAN single point (26 atoms, 192 k-points): 12 s on 16 vCPUs (Intel Xeon).", "r²SCAN relaxation (26 atoms, 45 k-points, 5 steps): 9 s on 16 vCPUs (Intel Xeon).", "r²SCAN single point with band energies (26 atoms, 45 k-points, bands at 106 k-points): 11 s on 16 vCPUs (Intel Xeon).", "r²SCAN single point with band energies (26 atoms, 45 k-points, bands at 22 k-points): 23 s on 4 vCPUs (Intel Xeon).", "Together these used 12 vCPU-minutes."]}}